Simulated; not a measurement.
{"formula": "Cu2V1.5As0.5O7", "space_group": "C2/c", "property": "random alloy", "of": {"alloy": "Cu2(V1-xAsx)2O7", "x": 0.25}, "method": {"name": "r²SCAN on a special quasirandom cell of 88 atoms, at 0 K and without the entropy of mixing; the gap is HSE06's without spin–orbit coupling, from that cell's highest filled level to its lowest empty one", "program": "The DFT code, and icet 4.0 for the arrangement", "known_error": "In our tests on nine magnetic oxides of copper, HSE06's gap was always wider than the measured one, by 1.4 eV on average."}, "notes": ["The gap is that of one small arrangement, whose outermost levels may lie on a few atoms, so it can differ in a larger cell.", "In our tests two codes' mixing energies differed by up to 1.3 meV per atom, which here would be 0.04 eV in the interaction parameter.", "Without a U, r²SCAN's gap in a compound with moments on an open d shell can be several times too narrow, or missing.", "r²SCAN can choose the wrong magnetic order for an end member, or give one to a crystal that really has none.", "The cell holds only 4 As atoms, so it is a rough stand-in for a random alloy.", "The distances are means over each shared site's 4 nearest atoms."], "values": {"band_gap_eV": 3.58, "mixing_energy_meV_per_atom": -1.3, "interaction_parameter_eV_per_shared_site": -0.039, "formation_energy_eV_per_atom": -1.694, "net_spin_moment_μB_per_atom": 0.0, "mean_sizes_of_spin_moments_in_atomic_spheres_μB": {"Cu": 0.67}, "density_g_per_cm3": 4.04, "volume_Å3_per_atom": 13.17, "volume_above_vegards_law_percent": 0.5, "mean_nearest_neighbour_distances_Å": {"V–O": 1.72, "As–O": 1.69}}, "structure": {"cell": {"a": 7.699, "b": 8.022, "c": 10.017, "beta": 110.45}, "sites": [["Cu", "8f", 0.1925, 0.0702, 0.486], [{"V": 0.75, "As": 0.25}, "8f", 0.2251, 0.2751, 0.7877], ["O", "4e", 0, 0.643, 0.25], ["O", "8f", 0.1242, 0.0901, 0.1016], ["O", "8f", 0.2408, 0.0913, 0.8651], ["O", "8f", 0.2366, 0.2512, 0.3719]], "relaxed_in": "r²SCAN", "starting_structure": "one between the relaxed Cu2V2O7 and Cu2As2O7, both begun in the structure of Cu2V2O7, which is a measured one from the Crystallography Open Database"}, "ground_state": {"method": "r²SCAN", "program": "dft", "energy_above_hull_meV_per_atom": 2}, "notes_on_the_results": {"notes": ["Cu2As2O7 keeps this space group, but differs much from Cu2V2O7 in its atoms' places or its cell's shape, and the mixing energy and Vegard's law are taken from that form.", "Among measured and predicted phases the hull is of Cu2V2O7 (C2/c), Cu3(AsO4)2 (P-1) and CuV2O6 (P-1), and lies 3 meV per atom below those end members.", "The cell's spins were started in the antiferromagnetic order that was found for Cu2V2O7. No other start was tried, so a lower state may exist, and a real alloy's spins may be disordered. The mixing energy is taken from each end member's own lowest state, which for Cu2As2O7 is antiferromagnetic.", "The structure is the supercell's average, in Cu2V2O7's symmetry, and the atoms lie up to 0.24 Å from its sites. A learned potential took the relaxation's first steps, and DFT finished it.", "The formation energy is relative to fcc Cu, black As (not its usual form), bcc V and O₂ molecules."]}, "run_times": {"this_property": ["The learned potential PET-OMat, first guess at the structure, which DFT may not use (22 atoms): 10 s on 4 vCPUs (Intel Xeon).", "r²SCAN single point, 7 runs: from 11 s (22 atoms, 30 k-points, light settings) to 65 s (22 atoms, 30 k-points, spin-polarised, light settings) on 4 vCPUs, summing to 3.3 min.", "r²SCAN single point, 6 runs (spin-polarised): from 6 s (22 atoms, 48 k-points, light settings) to 19 s (22 atoms, 144 k-points) on 16 vCPUs (AMD EPYC), summing to 78 s.", "r²SCAN single point (22 atoms, 144 k-points, spin-polarised): 4 s on one H100 GPU.", "r²SCAN relaxation (22 atoms, 60 k-points, spin-polarised, 8 steps): 20 s on 16 vCPUs (AMD EPYC).", "r²SCAN relaxation (22 atoms, 30 k-points, spin-polarised, 6 steps): 54 s on 4 vCPUs (Intel Xeon 6975P-C).", "r²SCAN single point with band energies (22 atoms, 144 k-points, bands at 78 k-points, spin-polarised): 34 s on 16 vCPUs (AMD EPYC).", "r²SCAN single point with band energies (22 atoms, 144 k-points, bands at 17 k-points, spin-polarised): 4 s on one H100 GPU.", "The learned potential PET-MAD, first guess at the structure, which DFT may not use (22 atoms): 14 s on 4 vCPUs (AMD EPYC).", "r²SCAN single point, 3 runs (22 atoms): from 32 s (72 k-points, light settings) to 41 s (45 k-points, spin-polarised) on 4 vCPUs (Intel Xeon), summing to 1.8 min.", "r²SCAN single point, 22 runs (spin-polarised): from 10 s (22 atoms, 72 k-points, light settings) to 7.6 min (88 atoms, 36 k-points) on 16 vCPUs, summing to 17 min.", "r²SCAN relaxation, 7 runs (spin-polarised): from 13 s (22 atoms, 30 k-points, 2 steps) to 3.6 min (88 atoms, 8 k-points, 7 steps) on 16 vCPUs (Intel Xeon), summing to 7.1 min.", "r²SCAN single point with band energies, 5 runs (spin-polarised): from 42 s (44 atoms, 72 k-points, bands at 12 k-points) to 20 min (88 atoms, 36 k-points, bands at 79 k-points) on 16 vCPUs (Intel Xeon), summing to 37 min.", "The learned potential PET-OMat, relaxations of the shaken end members, with the choice of their supercell (88 atoms): 51 s on 4 vCPUs (AMD EPYC).", "icet and the learned potential PET-OMat, search for a special quasirandom structure, and its relaxation to start DFT from (88 atoms): 50 s on 4 vCPUs (AMD EPYC).", "HSE06 single point with band energies (88 atoms, 4 k-points, bands at 3 k-points, spin-polarised): 6.5 min on 32 vCPUs (Intel Xeon).", "Together these used 21 vCPU-hours and 8 s of an H100.", "Its runs, timed or not, include those on its pure end members."]}}